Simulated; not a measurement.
{"formula": "MgScInI6", "space_group": "P312", "property": "band gap", "method": {"name": "HSE06, without phonons or spin–orbit coupling, but for the values that name the coupling", "program": "dft", "known_error": "In our tests on 31 oxides and halides of Zn, Cd, Ga, In, Ge, Sn or Sb, HSE06's gap was nearly always narrower than the measured one, by 0.55 eV on average."}, "notes": ["The change that spin–orbit coupling makes to the gap is from HSE06 made self-consistent with it."], "structure": {"cell": {"a": 7.458, "c": 7.325}, "sites": [["Mg", "1a", 0, 0, 0], ["Sc", "1c", "1/3", "2/3", 0], ["In", "1f", "2/3", "1/3", 0.5], ["I", "6l", 0.035, 0.3358, 0.2288]], "relaxed_in": "r²SCAN+rVV10", "starting_structure": "a calculated one from the Alexandria database"}, "values": {"band_gap_eV": 2.33, "gap_type": "indirect", "valence_top_at": "A", "conduction_bottom_at": "L", "least_direct_gap_eV": 2.42, "least_direct_gap_at": "A", "band_gap_with_spin_orbit_eV": 2.28, "least_direct_gap_with_spin_orbit_eV": 2.37}, "ground_state": {"method": "r²SCAN+rVV10", "program": "dft", "energy_above_hull_meV_per_atom": 47, "band_gap_eV": 1.66, "band_gap_with_spin_orbit_eV": 1.62, "magnetic_order": "none"}, "run_times": {"this_property": ["HSE06 single point with band energies, 2 runs (9 atoms): 29 s (36 k-points, bands at 3 k-points) and 39 s (12 k-points, bands at 2 k-points) on 16 vCPUs (Intel Xeon).", "HSE06+SOC single point with band energies (9 atoms, 12 k-points, bands at 2 k-points): 4.6 min on 16 vCPUs (Intel Xeon).", "Together these used 91 vCPU-minutes."]}}